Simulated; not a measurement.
{"formula": "NaLi2CuF6", "space_group": "R3", "property": "effective masses", "method": {"name": "r²SCAN without spin–orbit coupling or phonons, as the bare bands' conductivity masses, averaged over each edge's carriers at 300 K", "program": "The DFT code and BoltzTraP2 26.3.1"}, "notes": ["A carrier's mass is the harmonic mean over directions.", "The distance to the next band is the least at one k-point, among the states within 0.1 eV of the edge.", "A density-of-states mass is that of one band with both spins which would hold as many carriers.", "The moments are held in their order, which a real crystal may have lost at 300 K. Another order, even of nearly the same energy, can halve or double a heavy mass.", "Values are capped at 50 mₑ. A heavier mass is only rough, and the interpolation's noise can make it far too light.", "Coordinates of k are in the reciprocal axes of the conventional cell.", "The remaining notes are on the crystal's structure and ground state.", "r²SCAN can choose the wrong magnetic order, or give one to a crystal that really has none."], "caution": "Some of these results are doubtful; see the notes after them.", "structure": {"cell": {"a": 5.096, "c": 14.07}, "sites": [["Na", "3a", 0, 0, 0], ["Li", "3a", 0, 0, 0.2031], ["Li", "3a", 0, 0, 0.7177], ["Cu", "3a", 0, 0, 0.5138], ["F", "9b", 0.0182, 0.3464, 0.1097], ["F", "9b", 0.0628, 0.7015, 0.2641]], "relaxed_in": "r²SCAN", "starting_structure": "a calculated one from the Alexandria database"}, "values": {"electron_mass_mₑ": 22, "electron_masses_by_direction_mₑ": {"in the ab plane": 21, "along c": 25}, "electron_density_of_states_mass_mₑ": 21, "effective_density_of_conduction_states_at_300_K_per_cm3": 2.4e+21, "conduction_bottom_at": "near k = (0.21, 0.29, 0.95)", "distance_to_the_next_conduction_band_of_its_spin_eV": 0.01, "distance_to_the_conduction_bottom_of_the_other_spin_eV": "over 5", "hole_mass_mₑ": 34, "hole_masses_by_direction_mₑ": {"in the ab plane": 28, "along c": "over 50"}, "hole_density_of_states_mass_mₑ": 25, "effective_density_of_valence_states_at_300_K_per_cm3": 3.1e+21, "valence_top_at": "near k = (0, 0, 0.71)", "distance_to_the_next_valence_band_of_its_spin_eV": 0.0, "distance_to_the_valence_top_of_the_other_spin_eV": 0.37}, "ground_state": {"method": "r²SCAN", "program": "dft", "energy_above_hull_meV_per_atom": 13, "magnetic_order": "ferromagnetic"}, "notes_on_the_results": {"notes": ["Electrons, whose edge lies at a point near k = (0.21, 0.29, 0.95): 21.1 mₑ in the ab plane and 25.3 along c, with a harmonic mean of 22.3. Their density-of-states mass, that of one band with both spins which would hold as many carriers as all their valleys do, is 20.7 mₑ. At the edge's own wavevector, the next band of its spin lies 0.13 eV higher. Among the states within 0.1 eV of the edge, that vertical distance falls to about 0.01 eV. The other spin's edge lies about 5.73 eV higher.", "Holes, whose edge lies at a point near k = (0, 0, 0.71): 28.4 mₑ in the ab plane and 54 along c, with a harmonic mean of 33.7. Their density-of-states mass, that of one band with both spins which would hold as many carriers as all their valleys do, is 24.8 mₑ. At the edge's own wavevector, the next band of its spin lies 0.04 eV lower. Among the states within 0.1 eV of the edge, that vertical distance falls to zero. The other spin's edge lies about 0.37 eV lower.", "The gap of these bands, 2.21 eV, is well under HSE06's, 4.23, but HSE06 can overstate the gaps of such compounds, so either may be the nearer.", "The remaining notes are on the crystal's structure and ground state.", "Without a U, the gap in r²SCAN of a compound with moments on an open d shell can be several times too narrow."], "on_the_method": {"known_error": "We have no test on magnets or on bands as narrow as its electrons' and holes', whose masses depend strongly on the functional, and whose real carriers often hop as small polarons."}}, "run_times": {"this_property": ["r²SCAN single point with band energies, 5 runs (10 atoms, 8×8×8 k-mesh, spin-polarised): from 9 s (bands at 78 k-points) to 48 s (bands at 320 k-points) on 16 vCPUs (Intel Xeon), summing to 2.4 min.", "BoltzTraP2, band interpolation and Boltzmann transport (10 atoms, 6 bands, 346 irreducible k-points): 6 s on 4 vCPUs (Intel Xeon).", "Together these used 39 vCPU-minutes."]}}